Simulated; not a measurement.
{"formula": "Cs2CaYbSb2", "space_group": "P-4m2", "property": "band gap", "method": {"name": "HSE06, without phonons or spin–orbit coupling, but for the values that name the coupling", "program": "dft", "known_error": "In our tests on two compounds of divalent ytterbium, HSE06's gap without spin–orbit coupling was 0.3 and 0.85 eV narrower than the measured one."}, "notes": ["HSE06's band edges were sought on its k-mesh, at points where the ground state's bands lie at or near their edges, and where its own levels pointed to a narrower gap. So a place that symmetry doesn't fix is usually taken from those bands, and is only rough.", "The change that spin–orbit coupling makes to the gap is from HSE06 made self-consistent with it.", "HSE06 puts ytterbium's filled 4f levels too high, so a gap that starts from them is too narrow, and far too narrow with the coupling.", "Coordinates of k are in the reciprocal axes of the conventional cell.", "The remaining notes are on the crystal's structure and ground state.", "r²SCAN binds trivalent Yb too weakly, by about 0.6 eV for each Yb atom beyond its usual error, and divalent YbCl₂ by 0.4, in our tests against measurement.", "r²SCAN puts ytterbium's filled 4f states too high, so the real gap may be much wider than r²SCAN's."], "structure": {"cell": {"a": 5.371, "c": 8.762}, "sites": [["Cs", "2g", 0, 0.5, 0.3665], ["Ca", "1a", 0, 0, 0], ["Yb", "1b", 0.5, 0.5, 0], ["Sb", "2g", 0, 0.5, 0.813]], "relaxed_in": "r²SCAN+rVV10", "starting_structure": "a calculated one from the Open Quantum Materials Database"}, "values": {"band_gap_eV": 1.98, "gap_type": "indirect", "valence_top_at": "near k = (0.25, 0.25, 0.27)", "conduction_bottom_at": "Γ", "least_direct_gap_eV": 2.03, "least_direct_gap_at": "Γ", "band_gap_with_spin_orbit_eV": 1.43, "gap_type_with_spin_orbit": "indirect, but nearly direct", "least_direct_gap_with_spin_orbit_eV": 1.45}, "ground_state": {"method": "r²SCAN+rVV10", "program": "dft", "energy_above_hull_meV_per_atom": 1, "band_gap_eV": 0.22, "band_gap_with_spin_orbit_eV": 0.0, "magnetic_order": "none"}, "notes_on_the_results": {"notes": ["The remaining notes are on the crystal's structure and ground state.", "Spin–orbit coupling takes the ground state's density of states at the Fermi level from 0.00 to 6.94 per eV per atom."]}, "run_times": {"this_property": ["HSE06 single point with band energies, 2 runs (6 atoms): 65 s (32 k-points, bands at 3 k-points) and 2.9 min (75 k-points, bands at 8 k-points) on 16 vCPUs (Intel Xeon).", "HSE06+SOC single point with band energies (6 atoms, 75 k-points, bands at 2 k-points): 5.3 min on 16 vCPUs (AMD EPYC).", "Together these used 2.5 vCPU-hours."]}}